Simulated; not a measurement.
{"formula": "POF", "space_group": "P2_1", "property": "second-order optical susceptibility", "method": {"name": "r²SCAN perturbation theory to third order, for the electrons at low frequency with the ions held, on the structure from r²SCAN+rVV10", "program": "The DFT code, with our own scripts for the figures over directions", "known_error": "In our tests on 17 crystals with gaps over 1.5 eV in r²SCAN, a main entry was typically 15% from the one measured with infrared light and at worst 3 times it, in NaNO₂, and small entries were far rougher."}, "notes": ["The response has local fields but no excitons, and keeps r²SCAN's own gap, which is about 4.2 eV on its k-mesh, though a mesh can miss the band edges.", "d is half of χ⁽²⁾, in Voigt's notation with x along a, y along b and z normal to both. Symmetry, and Kleinman's at low frequency, gives the entries that aren't listed, and all change sign in the inverted crystal.", "A powder's d is Kurtz and Perry's root mean square over orientations, which ignores phase matching. The largest d is a size, without its sign.", "Miller's ratio is the powder's d over the cube of the mean linear susceptibility.", "The remaining notes are on the crystal's structure and ground state.", "The gap in r²SCAN+rVV10 is typically 20 to 30% too narrow, by our tests."], "caution": "The crystal's structure or ground state is in some doubt; see the notes after the results.", "values": {"powder_d_pm_per_V": 2.57, "largest_d_with_pump_and_harmonic_polarised_alike_pm_per_V": 4.45, "light_polarised_for_that_d": "at θ = 41° from z and φ = 112° from x", "d_pm_per_V": {"d23": 3.32, "d22": 1.19, "d14": -0.97, "d16": 0.67}, "refractive_indices_for_light_polarised": {"at θ = 86° from z and φ = 0° from x": 1.506, "at θ = 4° from z and φ = 180° from x": 1.661, "along b": 1.743}, "miller_ratio_pm_per_V": 0.533}, "structure": {"cell": {"a": 4.545, "b": 4.298, "c": 4.873, "beta": 106.96}, "sites": [["P", "2a", 0.0522, 0, 0.2215], ["O", "2a", 0.1312, 0.7855, 0.9685], ["F", "2a", 0.3848, 0.1521, 0.323]], "relaxed_in": "r²SCAN+rVV10", "starting_structure": "a calculated one from the Alexandria database"}, "ground_state": {"method": "r²SCAN+rVV10", "program": "dft", "energy_above_hull_meV_per_atom": 127, "magnetic_order": "none"}, "notes_on_the_results": {"notes": ["The remaining notes are on the crystal's structure and ground state.", "The crystal's relaxation moved far from the starting structure.", "The crystal's relaxation began in space group P1 with 6 atoms in the primitive cell, and ended within 0.03 Å of the higher symmetry of space group P2_1."]}, "run_times": {"this_property": ["r²SCAN DFPT Raman tensors and χ⁽²⁾ with their ground state (6 atoms, 4×4×4 k-mesh, 5×5×5 k-mesh for the density and further k-points of its own for the field's response): 79 s on 16 vCPUs (Intel Xeon)."]}}